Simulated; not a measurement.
{"reaction": "[Al(C₅H₇O₂)(H₂O)₄]²⁺ + C₅H₇O₂⁻ ⇌ [Al(C₅H₇O₂)₂(H₂O)₂]⁺ + 2 H₂O", "what": "Binding of C₅H₇O₂⁻, to give Al(III) with 2 × acetylacetonate, at a net charge of +1", "ligand": {"name": "acetylacetonate", "as_a_neutral_molecule": "C₅H₈O₂", "SMILES_without_its_movable_protons,_and_with_its_donors_numbered": "CC(=[O:1])[CH-:3]C(C)=[O:2]"}, "about": "An equilibrium in water at 25 °C and infinite dilution, of the sort that decides what wet etches, cleans and polishes dissolve and keep in solution. A complex here has one central atom, and is given in its lowest form found, with whatever number of bound waters that has. Ions and ligands are crossed to fill series, so many of these species would really precipitate, polymerise or react further, or form too slowly to be seen, and none of that is considered.", "series": ["Binding of C₅H₇O₂⁻, to give M(III) with 2 × acetylacetonate, at a net charge of +1", "Binding of L, with a charge of −1, to give Al(III) with 2 × L, at a net charge of +1", "Binding of C₅H₇O₂⁻, to give Al(III) with n × acetylacetonate, at a net charge of +3 − n"], "method": {"solvent": "There are two models of the water, both inside a continuum. The fuller one gives each solute 12 explicit outer waters, beyond any that are bound to its centre. The other has no outer waters. The continuum has no hydrogen bonds, and hydrates small or highly charged ions too weakly, so without outer waters a reaction that neutralises charge is often too favourable by many powers of ten.", "structures": "The learned potential OrbMol-v2, with a cheap continuum and corrections from DFT, searched the number of bound waters, the donors, the protons' places, the shape and the conformation. The lowest forms were then relaxed in B3LYP-D4 by PySCF, in C-PCM water with SMD's radii, with def2-SVP on H to F, def2-TZVP on heavier atoms (less the main groups' f functions), and diffuse functions on N, chalcogens and halogens. They were ranked by their free energy in ωB97M-V, the main method, less 8 kJ/mol for each bound water, which is our estimate of its gain from outer waters. The lowest was given outer waters, as were any close second and any likely form with one or two more bound waters, which may last only among outer ones. The lowest of those was then taken, by that method and the potential's vibrations, or by DFT's own where those were in doubt. It's used in every method. The model with no outer waters uses the form from which that cluster was begun, which needn't be its own lowest. Except under its clusters, a species is described below as it is with no outer waters.", "outer_waters": "The learned potential searched about 250 arrangements of the outer waters on that form, and B3LYP-D4 relaxed the whole of the likeliest cluster in which the solute keeps its protons and ligands. Its vibrations are from one-sided differences of DFT's forces, less the potential's estimate of their anharmonic error. A solute X has the chemical potential of X(H₂O)₁₂, less that of (H₂O)₁₂ at a twelfth of the liquid's concentration. One minimum so stands for the liquid's many arrangements. Bound waters may come off as it relaxes, which leaves more than 12 outer ones, and those further ones are subtracted at water's own chemical potential. The solute's conformation isn't searched again among the waters, so it may keep an inner hydrogen bond that they would really open. A free ligand, or an ion with only water's ligands, usually has the mean of two or three independent searches. Any CCSD(T) value with outer waters is ωB97M-V's, plus what CCSD(T) changes in the reaction without them, in which each proton is for this counted as H₃O⁺ less H₂O. There is none if a species has another form among the waters.", "free_energies": "All methods share the terms for nuclear motion: a rigid rotor with B3LYP-D4's unscaled harmonic vibrations, from differences of its forces, with Grimme's free-rotor entropy for modes under about 100 cm⁻¹. Small imaginary wavenumbers, which waters' nearly free turns often give, count as real. The terms include the spin's multiplicity and the symmetry number, which for a complex and its clusters is that of its donors on the nearest ideal polyhedron, halved if it's chiral and its ligand isn't. A linear complex has the whole molecule's, if that is larger. Other forms, conformers and orbital degeneracy aren't counted. Solutes are at 1 mol/L, and water is the pure liquid.", "energies": "Final energies are single points by PySCF, in the def2-TZVPD basis with density fitting, in SMD's continuum of water at 25 °C, with SMD18's radii for Br and I and at least 2 Å for each metal. Elements past Kr have def2's scalar-relativistic core potentials, and there is no other relativity, no spin–orbit coupling and no counterpoise correction. The second continuum is C-PCM, with 1.2 times the van der Waals radii (1.32 Å for H, and at least 2.4 Å for metals) and no surface tensions. The values in a vacuum are on the same structures. There most ions with two or more negative charges don't bind their last electrons, which only the basis holds in.", "water": "With outer waters, a water molecule's chemical potential is the step from (H₂O)₁₂ to (H₂O)₁₃, by the means of about 16 searches of each. Without them, it's that of one molecule in the continuum, at 55.34 mol/L.", "properties": "Charges, spins and Wiberg's bond orders are of ωB97M-V's orbitals in SMD, in intrinsic atomic orbitals that are built on the free atoms' Hartree–Fock orbitals. The frontier levels are that calculation's too, where the lowest empty one is often a diffuse state, and the dipole is about the centre of mass.", "tests": "Of 464 species that were searched again with twice the starts, 13 came out over 14 kJ/mol lower with outer waters, which is 2.5 powers of ten in a constant, and 13 as much higher. The largest fall was 25 kJ/mol. Of 925 searches of outer waters on ions that had several, 1 ended over 25 kJ/mol above their middle one, or the lower of two. Such a stray is left out, but wouldn't be noticed in a complex with a ligand, which nearly always has only one. In 189 reactions with no outer waters, ωB97M-V/def2-QZVPPD was 2.9 kJ/mol from the main method on average (4.2% of their free energies' mean size). In 189 reactions with no outer waters, ωB97M-V by Psi4 was 0.9 kJ/mol from the main method on average (1.3% of their free energies' mean size).", "runs": "The runs below include those on rival forms, whose warnings needn't apply to the forms that are used."}, "doubts": ["Some of these results are doubtful; see the notes after them."], "results": [{"model": "with 12 outer waters", "equation": "[Al(C₅H₇O₂)(H₂O)₄]²⁺ + C₅H₇O₂⁻ ⇌ [Al(C₅H₇O₂)₂(H₂O)₂]⁺ + 2 H₂O", "known_error": "Against 553 binding constants that were measured, or follow from measured constants, ωB97M-V's values with 12 outer waters were 2.5 powers of ten off on average (50% of their mean size), with a mean error of +1.8. The other methods' average misses were: PBE0-D3(BJ) 3.3, r²SCAN-D4 2.9, CCSD(T) 2.5 (on 131). Between like-charged cases that differ only in the ion or the ligand, the 2741 changes were off by 67% of their measured mean size, and 92% of the 1754 of a power of ten or more had the right sign. Within one oxidation state, the 2708 changes were off by 67% of their measured mean size, and 92% of the 1736 of a power of ten or more had the right sign. The check of ωB97M-V, whose marks were 2 powers of ten, 50% and 85%, was missed. For the 172 with a ligand that we class, like this one, as binding by two donors, the mean error was +2.3, with a standard deviation of 1.8. For the 137 with this case's charges, the mean error was +1.3, with a standard deviation of 2.0. For the 10 with this ion, the mean error was +3.8, with a standard deviation of 4.7. For the 27 with this ligand, the mean error was +2.8, with a standard deviation of 1.5.", "scatter": "Independent searches of one solute's outer waters scatter by about 6 kJ/mol, which here is a standard deviation of about 1.5 in the value.", "log₁₀ K of binding": {"ωB97M-V": 8.5, "PBE0-D3(BJ)": 8.8, "r²SCAN-D4": 8.0}, "agreement": "The 3 methods agree in sign, and span 0.8, or 9% of ωB97M-V's value. They share the structures and the model of the water, whose errors aren't in that spread."}, {"model": "with no outer waters", "equation": "[Al(C₅H₇O₂)(H₂O)₄]²⁺ + C₅H₇O₂⁻ ⇌ [Al(C₅H₇O₂)₂(H₂O)₂]⁺ + 2 H₂O", "known_error": "Against 553 binding constants that were measured, or follow from measured constants, ωB97M-V's values with no outer waters were 9.3 powers of ten off on average (185% of their mean size), with a mean error of +9.3. The other methods' average misses were: PBE0-D3(BJ) 10.0, r²SCAN-D4 10.1, LC-ωPBE-D3(BJ) 10.4, CCSD(T) 9.1 (on 188). Between like-charged cases that differ only in the ion or the ligand, the 2741 changes were off by 121% of their measured mean size, and 93% of the 1754 of a power of ten or more had the right sign. Within one oxidation state, the 2708 changes were off by 120% of their measured mean size, and 93% of the 1736 of a power of ten or more had the right sign. The check of ωB97M-V, whose marks were 2 powers of ten, 50% and 85%, was missed. For the 172 with a ligand that we class, like this one, as binding by two donors, the mean error was +9.8, with a standard deviation of 4.6. For the 137 with this case's charges, the mean error was +7.7, with a standard deviation of 4.2. For the 10 with this ion, the mean error was +20.4, with a standard deviation of 11.9. For the 27 with this ligand, the mean error was +10.1, with a standard deviation of 3.0.", "log₁₀ K of binding": {"ωB97M-V": 20.9, "PBE0-D3(BJ)": 20.6, "r²SCAN-D4": 20.2, "LC-ωPBE-D3(BJ)": 21.4}, "agreement": "The 4 methods agree in sign, and span 1.2, or 6% of ωB97M-V's value. They share the structures and the model of the water, whose errors aren't in that spread.", "in_another_continuum": {"ωB97M-V in C-PCM": 27.4}}], "free_energy's_parts_kJ_per_mol": {"ωB97M-V energy in a vacuum": -911.6, "ωB97M-V SMD solvation": 800.4, "B3LYP-D4 nuclear motion, with spin and symmetry": -8.3, "total with no outer waters": -119.5, "ωB97M-V change to the model with outer waters": 71.0, "total with 12 outer waters": -48.5}, "species": [{"species": "[Al(C₅H₇O₂)(H₂O)₄]²⁺", "spin": "singlet", "coordination_number": 6, "shape": "octahedral", "opposite_each_other": ["H₂O and H₂O", "H₂O and carbonyl O of C₅H₇O₂", "H₂O and carbonyl O of C₅H₇O₂"], "bonds_to_the_centre": [{"donor": "carbonyl O of C₅H₇O₂", "B3LYP-D4_lengths_Å": [1.836, 1.844], "ωB97M-V_bond_orders": [0.45, 0.44]}, {"donor": "H₂O", "B3LYP-D4_lengths_Å": [1.916, 1.933, 1.94, 1.946], "ωB97M-V_bond_orders": [0.36, 0.35, 0.35, 0.35]}], "ωB97M-V_charges_e": {"Al": 1.52, "C₅H₇O₂": -0.4, "H₂O, on average": 0.22}, "most_positive_proton": {"on": "O", "ωB97M-V_charge_e": 0.457, "B3LYP-D4_bond_length_Å": 0.972}, "ωB97M-V_levels_eV": {"highest filled": -9.393, "lowest empty": 0.233}, "ωB97M-V_dipole_D": 11.71, "ωB97M-V_SMD_solvation_energy_kJ_per_mol": -859.2, "B3LYP-D4_zero_point_energy_kJ_per_mol": 562.8, "symmetry_number": 2, "searched": {"relaxations by the learned potential": 660, "constitutions ranked by DFT": 41, "forms that DFT began to relax": 6}, "its_clusters_with_outer_waters": [{"hydrogen_bonds_given_to_the_outer_waters": 8, "hydrogen_bonds_taken_from_them": 2, "ωB97M-V_charge_on_them_e": 0.64, "B3LYP-D4_bonds_to_the_centre_Å": {"carbonyl O of C₅H₇O₂": [1.883, 1.893], "H₂O": [1.885, 1.904, 1.917, 1.92]}, "ωB97M-V_chemical_potential_less_that_with_no_outer_waters_kJ_per_mol": -69.7}]}, {"species": "C₅H₇O₂⁻", "spin": "singlet", "ωB97M-V_most_negative_donor's_charge_e": -0.73, "ωB97M-V_levels_eV": {"highest filled": -7.917, "lowest empty": 1.159}, "ωB97M-V_dipole_D": 3.38, "ωB97M-V_SMD_solvation_energy_kJ_per_mol": -252.1, "B3LYP-D4_zero_point_energy_kJ_per_mol": 285.4, "symmetry_number": 1, "searched": {"relaxations by the learned potential": 176, "constitutions ranked by DFT": 1, "forms that DFT began to relax": 3}, "its_clusters_with_outer_waters": [{"hydrogen_bonds_given_to_the_outer_waters": 0, "hydrogen_bonds_taken_from_them": 6, "ωB97M-V_charge_on_them_e": -0.41, "ωB97M-V_chemical_potential_less_that_with_no_outer_waters_kJ_per_mol": -14.3}, {"hydrogen_bonds_given_to_the_outer_waters": 0, "hydrogen_bonds_taken_from_them": 5, "ωB97M-V_charge_on_them_e": -0.37, "ωB97M-V_chemical_potential_less_that_with_no_outer_waters_kJ_per_mol": -11.1}, {"hydrogen_bonds_given_to_the_outer_waters": 0, "hydrogen_bonds_taken_from_them": 5, "ωB97M-V_charge_on_them_e": -0.37, "ωB97M-V_chemical_potential_less_that_with_no_outer_waters_kJ_per_mol": -7.1}]}, {"species": "[Al(C₅H₇O₂)₂(H₂O)₂]⁺", "spin": "singlet", "coordination_number": 6, "shape": "octahedral", "opposite_each_other": ["H₂O and carbonyl O of C₅H₇O₂", "H₂O and carbonyl O of C₅H₇O₂", "carbonyl O of C₅H₇O₂ and carbonyl O of C₅H₇O₂"], "bonds_to_the_centre": [{"donor": "carbonyl O of C₅H₇O₂", "B3LYP-D4_lengths_Å": [1.85, 1.851, 1.87, 1.87], "ωB97M-V_bond_orders": [0.43, 0.43, 0.42, 0.42]}, {"donor": "H₂O", "B3LYP-D4_lengths_Å": [1.978, 1.979], "ωB97M-V_bond_orders": [0.33, 0.33]}], "ωB97M-V_charges_e": {"Al": 1.45, "C₅H₇O₂, on average": -0.43, "H₂O, on average": 0.2}, "most_positive_proton": {"on": "O", "ωB97M-V_charge_e": 0.447, "B3LYP-D4_bond_length_Å": 0.972}, "ωB97M-V_levels_eV": {"highest filled": -9.197, "lowest empty": 0.301}, "ωB97M-V_dipole_D": 8.3, "ωB97M-V_SMD_solvation_energy_kJ_per_mol": -249.3, "B3LYP-D4_zero_point_energy_kJ_per_mol": 725.0, "symmetry_number": 1.0, "searched": {"relaxations by the learned potential": 308, "constitutions ranked by DFT": 23, "forms that DFT began to relax": 9}, "B3LYP-D4_harmonic_wavenumbers_cm⁻¹": "26 36 52 72 80 83 88 106 108 132 141 164 165 177 187 208 227 229 235 270 274 276 303 324 394 401 403 408 432 442 460 485 520 574 575 596 621 671 676 679 696 700 716 819 820 968 968 969 972 1026 1026 1030 1030 1037 1037 1048 1052 1207 1210 1313 1316 1351 1352 1358 1359 1382 1388 1419 1420 1420 1420 1439 1439 1443 1447 1564 1565 1589 1590 1596 1607 3035 3035 3035 3035 3109 3109 3110 3110 3163 3163 3163 3163 3232 3232 3737 3742 3810 3811", "B3LYP-D4_atoms_Å": "Al 0.000 0.000 0.000; C 4.028 -0.993 0.437; C 2.741 -0.279 0.710; O 1.750 -0.599 -0.052; C 2.647 0.674 1.732; C 1.470 1.390 2.013; C 1.436 2.410 3.109; O 0.375 1.224 1.363; H 4.830 -0.678 1.115; H 4.330 -0.805 -0.607; H 3.865 -2.079 0.535; H 3.533 0.881 2.329; H 0.662 2.126 3.841; H 2.403 2.508 3.617; H 1.139 3.384 2.687; C -1.742 -2.655 2.731; C -1.665 -1.547 1.726; O -0.506 -1.325 1.219; C -2.812 -0.814 1.375; C -2.802 0.222 0.431; C -4.060 0.952 0.075; O -1.737 0.609 -0.184; H -1.052 -2.436 3.562; H -2.757 -2.794 3.122; H -1.395 -3.591 2.262; H -3.757 -1.072 1.849; H -4.244 0.845 -1.007; H -3.922 2.027 0.274; H -4.928 0.582 0.633; O 0.468 1.379 -1.339; O -0.323 -1.273 -1.479; H 1.344 1.315 -1.754; H -0.163 1.580 -2.050; H 0.382 -1.423 -2.131; H -1.150 -1.178 -1.980", "its_clusters_with_outer_waters": [{"hydrogen_bonds_given_to_the_outer_waters": 4, "hydrogen_bonds_taken_from_them": 3, "ωB97M-V_charge_on_them_e": 0.25, "B3LYP-D4_bonds_to_the_centre_Å": {"carbonyl O of C₅H₇O₂": [1.873, 1.882, 1.886, 1.887], "H₂O": [1.915, 1.94]}, "ωB97M-V_chemical_potential_less_that_with_no_outer_waters_kJ_per_mol": -27.6}], "the_first_cluster's_B3LYP-D4_atoms_Å": "Al 0.000 0.000 0.000; C 3.903 -0.795 1.277; C 2.577 -0.104 1.228; O 1.675 -0.674 0.498; C 2.348 1.073 1.949; C 1.098 1.720 2.002; C 0.898 2.918 2.881; O 0.076 1.335 1.332; H 4.626 -0.264 1.908; H 4.299 -0.885 0.252; H 3.764 -1.820 1.658; H 3.164 1.478 2.545; H 0.084 2.709 3.594; H 1.808 3.189 3.430; H 0.573 3.769 2.260; C -2.399 -2.420 2.470; C -2.075 -1.394 1.428; O -0.832 -1.178 1.214; C -3.102 -0.721 0.738; C -2.861 0.254 -0.233; C -3.993 0.923 -0.948; O -1.674 0.632 -0.581; H -1.966 -2.102 3.433; H -3.480 -2.570 2.587; H -1.919 -3.373 2.198; H -4.134 -0.971 0.973; H -3.928 0.682 -2.022; H -3.891 2.016 -0.857; H -4.970 0.607 -0.563; O 0.870 1.234 -1.219; O -0.038 -1.351 -1.357; H 1.707 0.924 -1.678; H 0.300 1.679 -1.894; H 0.815 -1.630 -1.804; H -0.730 -1.311 -2.086; O 1.520 -3.521 0.899; H 0.616 -3.754 0.606; H 1.574 -2.554 0.751; O 0.251 -5.215 -2.662; H -0.072 -6.058 -3.014; H 0.170 -4.560 -3.398; O -1.786 -1.565 -3.287; H -2.177 -0.769 -3.727; H -2.509 -2.084 -2.859; O 2.671 -4.492 -1.437; H 2.343 -4.195 -0.554; H 1.887 -4.914 -1.851; O 0.128 -3.118 -4.427; H 0.067 -3.184 -5.391; H -0.629 -2.547 -4.134; O -1.715 4.904 -2.451; H -0.942 5.431 -2.194; H -2.029 5.317 -3.270; O -1.148 2.225 -2.737; H -1.565 1.784 -1.963; H -1.345 3.188 -2.641; O 3.074 0.332 -2.357; H 2.808 -0.593 -2.585; H 3.301 0.754 -3.199; O 2.085 -2.163 -2.728; H 1.537 -2.479 -3.482; H 2.410 -2.984 -2.277; O -2.569 0.725 -4.534; H -3.505 0.957 -4.435; H -2.085 1.361 -3.951; O -0.998 -3.886 -0.554; H -0.600 -4.425 -1.275; H -0.690 -2.975 -0.746; O -3.412 -3.207 -1.802; H -2.632 -3.546 -1.302; H -3.751 -3.974 -2.288"}], "notes_on_the_results": {"doubts": ["[Al(C₅H₇O₂)₂(H₂O)₂]⁺: In a cluster with outer waters: It has an imaginary wavenumber of 120i cm⁻¹, which was counted as real, so it may not be a minimum."]}, "run_times": ["a search by a learned potential (OrbMol-v2, with a cheap continuum), with single points by B3LYP-D4 in C-PCM water in PySCF (30 atoms): 458 s on 16 vCPUs (AMD EPYC).", "relaxation of the likeliest forms by B3LYP-D4 in C-PCM water, in PySCF (30 atoms): 678 s on 8 vCPUs (AMD EPYC).", "a search by a learned potential (OrbMol-v2, with a cheap continuum), with single points and forces by B3LYP-D4 in C-PCM water in PySCF, 3 runs (30 to 41 atoms): 413 to 1,073 s each on 16 vCPUs (AMD EPYC, Intel Xeon).", "a search by a learned potential (OrbMol-v2, with a cheap continuum), with single points by B3LYP-D4 in C-PCM water in PySCF, 2 runs (3 to 14 atoms): 18 to 142 s each on 8 vCPUs (AMD EPYC).", "relaxation of the likeliest forms by B3LYP-D4 in C-PCM water, in PySCF, 2 runs (3 to 14 atoms): 17 to 129 s each on 4 vCPUs (AMD EPYC).", "vibrations by B3LYP-D4 in C-PCM water, in PySCF, 2 runs (3 to 14 atoms): 5 to 218 s each on 4 vCPUs (AMD EPYC).", "def2-TZVPD single points in PySCF, in four functionals in SMD water, and in ωB97M-V also in C-PCM and a vacuum, 6 runs (3 to 27 atoms): 11 to 1,553 s each on 4 vCPUs (AMD EPYC, Intel Xeon).", "vibrations by B3LYP-D4 in C-PCM water, in PySCF (27 atoms): 888 s on 16 vCPUs (Intel Xeon).", "a search of outer waters by a learned potential (OrbMol-v2, with a cheap continuum), 5 runs (50 to 71 atoms): 949 to 1,790 s each on 32 vCPUs (AMD EPYC).", "relaxation with outer waters by B3LYP-D4 in C-PCM water, in PySCF, 4 runs (50 to 63 atoms): 524 to 972 s each on 16 vCPUs (AMD EPYC).", "vibrations with outer waters by B3LYP-D4 in C-PCM water, in PySCF, 14 runs (50 to 71 atoms): 952 to 4,387 s each on 32 vCPUs (AMD EPYC, Intel Xeon).", "def2-TZVPD single points in PySCF, in three functionals in SMD water (63 atoms): 1,044 s on 32 vCPUs (Intel Xeon).", "def2-TZVPD single points in PySCF, in three functionals in SMD water, 3 runs (50 atoms): 1,127 to 1,220 s each on 16 vCPUs (AMD EPYC).", "relaxation of the likeliest forms by B3LYP-D4 in C-PCM water, in PySCF (38 atoms): 1,301 s on 16 vCPUs (AMD EPYC).", "def2-TZVPD single points in PySCF, in four functionals in SMD water, and in ωB97M-V also in C-PCM and a vacuum, 3 runs (35 atoms): 1,498 to 1,564 s each on 8 vCPUs (AMD EPYC, Intel Xeon).", "vibrations by B3LYP-D4 in C-PCM water, in PySCF (35 atoms): 959 s on 32 vCPUs (AMD EPYC).", "relaxation with outer waters by B3LYP-D4 in C-PCM water, in PySCF (71 atoms): 2,483 s on 32 vCPUs (AMD EPYC).", "def2-TZVPD single points in PySCF, in three functionals in SMD water (71 atoms): 2,238 s on 60 vCPUs (Intel Xeon)."]}